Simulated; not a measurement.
{"formula": "AgAuCr2Se4", "space_group": "P-6m2", "property": "infrared spectrum", "method": {"name": "r²SCAN, from the harmonic vibrations at Γ and the Born charges, with those charges from Berry phases, and with the electronic permittivity in PBEsol+U (U = 2.8 eV on Cr)", "program": "dft", "known_error": "In our tests of r²SCAN on 200 measured infrared and Raman lines of 41 crystals, half of the frequencies were within 1.6% and nine in ten within 7%, soft ones worst, but no intensity was compared with a measurement; none of those tests was on a magnet."}, "notes": ["By symmetry, the optical modes are 3A1′ + 3E″, seen in Raman spectra alone; 4A2″, seen in infrared spectra alone; and 4E′, seen in both Raman and infrared spectra.", "Only a few kinds of bond are examined in naming a mode's motion, so it may also stretch others.", "The lines are at their harmonic, transverse frequencies. Stability away from Γ wasn't calculated. Intensities are areas, averaged over directions and for a mole of the formula as it's written. A relative one has the largest as 100, and is null where symmetry forbids the line. Brackets give the direction of the field that is absorbed. Only the main shares of the kinetic energy are given.", "The values leave out spin–orbit coupling.", "The remaining notes are on the crystal's structure and ground state.", "With spin–orbit coupling a gap in r²SCAN is usually too narrow, so it needn't be nearer the real one than the gap without.", "r²SCAN can choose the wrong magnetic order, or give one to a crystal that really has none."], "caution": "Some of these results are doubtful; see the notes after them.", "values": {"infrared_active_lines": 8, "strongest_line_cm-1": 275, "its_intensity_km_per_mol": 611, "total_intensity_km_per_mol": 701, "highest_polar_longitudinal_frequency_cm-1": 309, "lines": [{"frequency_cm-1": 16, "symmetry": "E″", "relative_intensity": null, "raman_active": true, "kinetic_energy": "Se 74%, Cr 26%"}, {"frequency_cm-1": 44, "symmetry": "E′ (⊥ c)", "relative_intensity": 0, "raman_active": true, "kinetic_energy": "Ag 78%, Au 19%"}, {"frequency_cm-1": 60, "symmetry": "E′ (⊥ c)", "relative_intensity": 0, "raman_active": true, "kinetic_energy": "Au 53%, Se 28%"}, {"frequency_cm-1": 112, "symmetry": "A2″ (∥ c)", "relative_intensity": 0, "raman_active": false, "kinetic_energy": "Au 40%, Ag 33%, Se 26%"}, {"frequency_cm-1": 142, "symmetry": "A1′", "relative_intensity": null, "raman_active": true, "kinetic_energy": "Se 62%, Cr 38%"}, {"frequency_cm-1": 149, "symmetry": "E″", "relative_intensity": null, "raman_active": true, "kinetic_energy": "Se 100%"}, {"frequency_cm-1": 155, "symmetry": "E′ (⊥ c)", "relative_intensity": 2, "raman_active": true, "kinetic_energy": "Se 99%"}, {"frequency_cm-1": 205, "symmetry": "A2″ (∥ c)", "relative_intensity": 2, "raman_active": false, "kinetic_energy": "Ag 34%, Cr 30%, Au 20%"}, {"frequency_cm-1": 244, "symmetry": "A1′", "relative_intensity": null, "raman_active": true, "kinetic_energy": "Se 98%"}, {"frequency_cm-1": 267, "symmetry": "A2″ (∥ c)", "relative_intensity": 1, "raman_active": false, "kinetic_energy": "Se 74%, Ag 17%", "motion": "stretches Ag–Se and Au–Se"}, {"frequency_cm-1": 273, "symmetry": "E″", "relative_intensity": null, "raman_active": true, "kinetic_energy": "Cr 74%, Se 26%"}, {"frequency_cm-1": 275, "symmetry": "E′ (⊥ c)", "relative_intensity": 100, "raman_active": true, "kinetic_energy": "Cr 73%, Se 27%"}, {"frequency_cm-1": 302, "symmetry": "A1′", "relative_intensity": null, "raman_active": true, "kinetic_energy": "Cr 60%, Se 40%"}, {"frequency_cm-1": 307, "symmetry": "A2″ (∥ c)", "relative_intensity": 9, "raman_active": false, "kinetic_energy": "Cr 54%, Se 41%"}]}, "structure": {"cell": {"a": 3.72, "c": 15.119}, "sites": [["Ag", "1a", 0, 0, 0], ["Au", "1d", "1/3", "2/3", 0.5], ["Cr", "2i", "2/3", "1/3", 0.2526], ["Se", "2g", 0, 0, 0.1638], ["Se", "2h", "1/3", "2/3", 0.3403]], "relaxed_in": "r²SCAN", "starting_structure": "a calculated one from the Open Quantum Materials Database"}, "ground_state": {"method": "r²SCAN", "program": "dft", "energy_above_hull_meV_per_atom": 10, "magnetic_order": "antiferromagnetic"}, "notes_on_the_results": {"notes": ["HSE06 gave no electronic permittivity. The response to a field didn't converge with the k-points of our usual mesh, and no finer one was run. So PBEsol stood in for HSE06, with a U of 2.8 eV on Cr. In our tests PBEsol+U's value was 8 to 34% above HSE06's in seven magnets, and 81% in one with a narrow gap, so it doesn't compare well with another crystal's in HSE06.", "The Born charges, as means over directions and each element's atoms, are 0.63 for Ag, 0.03 for Au, 1.87 for Cr and −1.10 for Se. A line's dipole needn't follow from the mean Born charges, since their principal values run from 0.20 to 1.48 for Ag, from −0.37 to 0.83 for Au, from 0.59 to 2.51 for Cr and from −1.43 to −0.67 for Se.", "The lowest vibration at Γ, at 16 cm⁻¹, is too near zero to tell whether the crystal would distort.", "The remaining notes are on the crystal's structure and ground state.", "Without a U, the gap in r²SCAN of a compound with moments on an open d shell can be several times too narrow."]}, "run_times": {"this_property": ["r²SCAN finite-difference Γ-point phonons with their ground state (8 atoms, 162 k-points, spin-polarised): 2.5 min on 16 vCPUs (Intel Xeon).", "r²SCAN single point with Berry-phase polarisation, 3 runs (8 atoms, 300 k-points, spin-polarised): 33 to 36 s each on 4 vCPUs (Intel Xeon), summing to 1.7 min.", "r²SCAN single point with Berry-phase polarisation, 8 runs (8 atoms, 300 k-points, spin-polarised): 19 to 47 s each on 16 vCPUs (Intel Xeon), summing to 4.1 min.", "HSE06 single point (8 atoms, 72 k-points, spin-polarised): 49 s on 16 vCPUs (Intel Xeon).", "HSE06 DFPT permittivity and Born charges with their ground state (8 atoms, 72 k-points, spin-polarised): 9.4 min on 32 vCPUs (Intel Xeon).", "PBEsol+U single point, 13 runs (8 atoms, spin-polarised): from 6 s (50 k-points, light settings) to 21 s (72 k-points) on 4 vCPUs, summing to 3.1 min.", "PBEsol+U search for the lowest filling of the orbitals, 2 runs (8 atoms, 16 k-points, spin-polarised, light settings): 5 to 7 s each on 4 vCPUs.", "PBEsol+U single point with band energies (8 atoms, 300 k-points, bands at 96 k-points, spin-polarised): 13 s on 16 vCPUs (Intel Xeon).", "PBEsol+U single point with band energies, 2 runs (8 atoms, 300 k-points, spin-polarised): 26 s (bands at 30 k-points) and 36 s (bands at 64 k-points) on 4 vCPUs (Intel Xeon).", "PBEsol+U DFPT permittivity and Born charges with their ground state (8 atoms, 162 k-points, 432-point k-mesh for the density and further k-points of its own for the field's response, spin-polarised): 3.7 min on 16 vCPUs (Intel Xeon).", "Together these used 8.4 vCPU-hours."]}}